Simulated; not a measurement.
{"formula": "Ru2ZnSi", "space_group": "Cmcm", "property": "plasma frequency and Fermi velocity", "method": {"name": "r²SCAN", "program": "The DFT code and BoltzTraP2 26.3.1", "known_error": "In our tests on 28 metals, its plasma frequencies missed the measured ones by 13% in the median and were mostly too high, most of all in the magnets Fe and FeSn, at 1.7 and 2.6 times the measured."}, "notes": ["BoltzTraP2 interpolated the bands from 6144 irreducible k-points. The sums over the Fermi surface are at 300 K, without spin–orbit coupling. The plasma frequency is Drude's, unscreened. All electrons are taken to have one mean free path λ, which isn't calculated. Correlations that make electrons heavier are left out."], "structure": {"cell": {"a": 6.014, "b": 8.346, "c": 4.087}, "sites": [["Ru", "8g", 0.2302, 0.126, 0.25], ["Zn", "4c", 0, 0.3886, 0.25], ["Si", "4c", 0, 0.8591, 0.25]], "relaxed_in": "r²SCAN", "starting_structure": "a calculated one from the Alexandria database"}, "values": {"plasma_frequency_eV": 5.57, "rms_fermi_velocity_1e5_m_per_s": 4.33, "resistivity_times_mean_free_path_1e-16_ohm_m2": 7.66, "lowest_plasma_frequency_eV": 5.19, "highest_plasma_frequency_eV": 5.84, "resistivity_times_mean_free_path_along_best_axis_1e-16_ohm_m2": 6.9, "resistivity_times_mean_free_path_along_worst_axis_1e-16_ohm_m2": 8.98}, "ground_state": {"method": "r²SCAN", "program": "dft", "energy_above_hull_meV_per_atom": 32, "magnetic_order": "none"}, "notes_on_the_results": {"notes": ["The plasma frequency is 5.84 eV along c, 5.66 along a and 5.19 along b, with a root mean square of 5.57. On their own k-mesh, these sums have 0.81 states per eV and atom at the Fermi level.", "The resistivity times λ is 6.90 × 10⁻¹⁶ Ω m² along a, 7.38 along c and 8.98 along b, with a harmonic mean of 7.66."]}, "run_times": {"this_property": ["r²SCAN single point with band energies (8 atoms, 420 k-points, bands at 137 k-points): 21 s on 4 vCPUs (Intel Xeon).", "r²SCAN single point with band energies, 12 runs (8 atoms, 420 k-points): from 5 s (bands at 324 k-points) to 26 s (bands at 1,536 k-points) on 16 vCPUs, summing to 2.5 min.", "BoltzTraP2, band interpolation and Boltzmann transport, 4 runs (8 atoms, 7 bands): from 8 s (137 irreducible k-points) to 30 s (2,253 irreducible k-points) on 4 vCPUs (Intel Xeon), summing to 59 s.", "BoltzTraP2, band interpolation and Boltzmann transport (8 atoms, 7 bands, 6,144 irreducible k-points): 2.5 min on 32 vCPUs (AMD EPYC).", "Together these used 2.1 vCPU-hours."]}}